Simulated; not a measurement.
{"title": "Diffusion of Zr through β-W, by vacancies", "series": ["Guests in β-W, on the host's site", "Zr in elemental metals, on the host's site"], "method": "Plane-wave PAW DFT in our DFT code, in a neutral periodic cell of the ideal crystal, of fixed size, at 0 K, with no zero-point energy or spin–orbit coupling. The learned potentials PET-MAD-S 1.6 and PET-OMat-S 1.0 proposed starting structures, and give none of the values. r²SCAN relaxed them with quicker settings: a 2×2×2 k-mesh, a smearing of 0.2 eV, coarser grids, larger cores for a host's late metals, and plane waves that fade out around 390 eV. r²SCAN's energies are single points at those structures, on a 5×5×5 mesh (interpolated from a coarser one) with that cutoff at 390 eV and a search for lower electronic and magnetic states, and are extrapolated from a smearing of 0.1 eV to none. PBEsol, RPBE and optB86b-vdW gave single points on the coarse mesh, with spin only where r²SCAN has moments and with those structures stretched to each one's own lattice, and take r²SCAN's correction for the mesh.", "search": "As the barrier was high, each potential led a search of its own. In the one that is kept, the potential found 16 forms and tried 46 paths between them. Over both, r²SCAN made 52 relaxations, screened the saddles that could matter by single points, and made 25 climbing-image elastic bands, from bent starts. No saddle's vibrations were calculated. The search allows one vacancy, within 5.1 Å of the guest, and at most one host atom on a wrong site, so it leaves out clusters of vacancies. This is diffusion through the perfect lattice, while in a real film grain boundaries are often much faster.", "definitions": "The migration barrier is the highest saddle of the lowest path found on which the guest can travel without end, over the defect's lowest form. The pair has to travel as a whole, so the vacancy must also get round the guest, or leave it and come back. A binding energy is positive where the two attract. The activation energies are the highest saddle over the lone guest on its site, with and without the cost of making the vacancy, and hold at low temperature while few guests are paired. But where a vacancy costs less than the binding energy, most guests on these sites are paired in equilibrium, so the one with equilibrium vacancies counts from the pair, and equals the migration barrier. Clusters aren't allowed for. A guest that prefers another sort of site has to pay that difference too. A removed host atom joins the host. A relaxation volume is by how much the defect would swell a free crystal, and directions are on the conventional cell's three axes.", "known_errors": "Against measurements, the main method's activation energies were 7% off on average (0.23 eV, and at worst 32% too low, for Pt in Pt) for self-diffusion in 9 metals, and 6% off on average (0.22 eV, and at worst 17% too high, for Al in Zr) for 14 solutes in Ni, W, Ti and Zr. Differences between guests in one host were off by 0.28 eV, which is 74% of their mean size, and 10 of the 11 over 0.3 eV had the right sign. That misses our mark for the differences. The barrier wasn't checked apart from the other terms. In tests, a final mesh 1.6 times as dense moved 9 barriers by 0.01 eV on average (0.4% of their size, and 0.03 eV at most), and 21 vacancies' formation energies by 0.03 eV on average (1.4% of their size, and 0.13 eV at most). Cells of twice the size moved 14 barriers by 0.09 eV on average (3.0% of their size, and 0.39 eV at most), and 12 vacancies' formation energies by 0.07 eV on average (2.3% of their size, and 0.29 eV at most). VASP in our DFT code's place moved 7 barriers by 0.01 eV on average (0.3% of their size, and 0.02 eV at most), and 4 vacancies' formation energies by 0.01 eV on average (0.3% of their size, and 0.02 eV at most). The search can miss a lower path or form. Of 53 routes that a test searched again, twice as hard and with other potentials, 4 ended with a saddle or a resting form over 0.1 eV lower, and 2 with one that much higher, by up to 23% of the barrier. Binding energies are less sure in proportion. The denser mesh moved 7 of them by 0.03 eV on average (9% of their size, and 0.06 eV at most), and the larger cells moved 10 by 0.04 eV (10%, and 0.14 eV at most).", "host": {"name": "β-W", "structure": "A15 (the β phase)", "space_group": "Pm-3n (223)", "r²SCAN lattice constants, Å": [5.054, 5.054, 5.054], "r²SCAN bulk modulus, GPa": 314, "supercell": "128 sites, at least 14.29 Å from their images"}, "values": {"migration barrier, eV": {"r²SCAN": 3.9, "PBEsol": 3.65, "RPBE": 3.62, "optB86b-vdW": 3.57}, "vacancy's formation energy, eV": {"r²SCAN": 3.76, "PBEsol": 3.75, "RPBE": 3.47, "optB86b-vdW": 3.61}, "activation energy with equilibrium vacancies, eV": {"r²SCAN": 6.9, "PBEsol": 6.68, "RPBE": 6.39, "optB86b-vdW": 6.49}, "binding energy of the lowest pair, eV": {"r²SCAN": 0.76, "PBEsol": 0.73, "RPBE": 0.7, "optB86b-vdW": 0.69}, "activation energy at a fixed concentration of vacancies, eV": {"r²SCAN": 3.14, "PBEsol": 2.92, "RPBE": 2.92, "optB86b-vdW": 2.88}, "the path's highest hop that moves the guest": {"in which": "the guest moves 1.69 Å", "its top over the lowest pair, eV": {"r²SCAN": 0.2, "PBEsol": 0.14, "RPBE": 0.18, "optB86b-vdW": 0.14}}, "directions": "That barrier is for travel along [1 0 0] or any equivalent. A vacancy that goes further than 5.1 Å from the guest wasn't tried, and might open more directions at that barrier.", "migration barrier in all three dimensions (an upper bound), eV": {"r²SCAN": 4.03, "PBEsol": 3.86, "RPBE": 3.8, "optB86b-vdW": 3.79}, "agreement": "r²SCAN, PBEsol, RPBE and optB86b-vdW put the migration barrier from 3.57 to 3.90 eV, a spread of 8% of r²SCAN's value."}, "rates": {"about": "Each is log₁₀ of a rate in s⁻¹, as ν exp(−E/kT) with that functional's energy. ν is 3.1 THz, the frequency in a sine-shaped well of the limiting hop's r²SCAN height, length and mass. That leaves out the entropy and the number of equivalent hops, which can add two or more decades, and an error of 0.1 eV is 0.75 decades at 400 °C.", "one pair's passages over the highest saddle": {"100 °C": {"r²SCAN": -40.1, "PBEsol": -36.8, "RPBE": -36.4, "optB86b-vdW": -35.8}, "400 °C": {"r²SCAN": -16.7, "PBEsol": -14.8, "RPBE": -14.6, "optB86b-vdW": -14.3}, "800 °C": {"r²SCAN": -5.8, "PBEsol": -4.6, "RPBE": -4.5, "optB86b-vdW": -4.3}}, "one guest atom's, with equilibrium vacancies": {"100 °C": {"r²SCAN": -80.7, "PBEsol": -77.7, "RPBE": -73.8, "optB86b-vdW": -75.2}, "400 °C": {"r²SCAN": -39.2, "PBEsol": -37.5, "RPBE": -35.4, "optB86b-vdW": -36.1}, "800 °C": {"r²SCAN": -19.9, "PBEsol": -18.9, "RPBE": -17.5, "optB86b-vdW": -18.0}}}, "the lowest form, in r²SCAN": {"form": "The guest is on a site of W, 0.42 Å from its centre. Empty site: W (2.1 Å from the guest).", "guest's nearest atoms' distances, Å": {"W": [2.76, 2.76, 2.86, 3.02, 3.02, 3.02, 3.02, 3.03, 3.03, 3.26, 3.26, 3.26, 3.26]}, "guest's Bader charge, e": 1.48, "guest's Bader volume, Å³": 13.7, "guest's moment, μB": 0.0, "relaxation volume, Å³": -2.3, "atoms around the guest (x y z from it, Å)": "W -0.90 0.00 2.61; W -0.90 0.00 -2.61; W 2.86 0.00 0.00; W -0.84 2.60 1.29; W -0.84 -2.60 -1.29; W -0.84 2.60 -1.29; W -0.84 -2.60 1.29; W 1.66 -2.53 0.00; W 1.66 2.53 0.00; W 1.64 1.27 2.51; W 1.64 -1.27 2.51; W 1.64 -1.27 -2.51; W 1.64 1.27 -2.51"}, "the highest saddle, in r²SCAN": {"on a hop in which": "an atom of W moves 2.79 Å", "that atom's nearest atoms' distances, Å": {"W": [2.51, 2.55, 2.59, 2.73, 3.09, 3.11], "Zr": [2.86]}, "guest's nearest atoms' distances, Å": {"W": [2.57, 2.61, 2.84, 2.85, 2.86, 2.87, 3.06, 3.08, 3.1, 3.11, 3.12, 3.18, 3.21]}, "guest's Bader charge, e": 1.21, "guest's Bader volume, Å³": 12.9, "guest's moment, μB": 0.0, "relaxation volume, Å³": -0.9, "atoms around the guest (x y z from it, Å)": "W -2.57 0.02 -0.04; W 2.61 0.00 -0.01; W -1.26 0.02 2.54; W 1.30 2.54 -0.07; W 0.00 0.80 -2.74; W 1.31 -2.55 0.00; W -1.23 -2.49 -1.28; W -1.24 -2.53 1.25; W 1.29 -1.25 2.53; W 1.28 1.29 2.52; W -1.24 2.57 1.27; W 1.38 -1.29 -2.56; W -1.31 2.66 -1.24"}, "path": {"about": "Energies here are r²SCAN's with the quicker settings, over form A, which is the lowest with the final ones. These hops can be repeated without end, and each round advances the guest by 2.53 Å along [1 0 0] on average.", "forms": {"A": {"energy, eV": 0.0, "form": "The guest is on a site of W, 0.42 Å from its centre. Empty site: W (2.1 Å from the guest)."}, "B": {"energy, eV": 1.06, "form": "The guest is on a site of W, 0.17 Å from its centre. Empty site: W (2.7 Å from the guest)."}, "C": {"energy, eV": 1.1, "form": "The guest is on a site of W, 0.03 Å from its centre. Empty site: W (3.1 Å from the guest)."}, "D": {"energy, eV": 0.81, "form": "The guest is on a site of W, 0.03 Å from its centre. Empty site: W (4.7 Å from the guest)."}}, "hops": [{"from": "A", "to": "B", "in which": "an atom of W moves 2.92 Å", "top, eV": 3.54}, {"from": "B", "to": "C", "in which": "an atom of W moves 2.79 Å", "top, eV": 3.88}, {"from": "C", "to": "D", "in which": "an atom of W moves 2.2 Å", "top, eV": 2.87}, {"from": "D", "to": "B", "in which": "an atom of W moves 2.65 Å", "top, eV": 3.32}, {"from": "B", "to": "A", "in which": "an atom of W moves 2.92 Å", "top, eV": 3.54}, {"from": "A", "to": "A", "in which": "the guest moves 1.69 Å", "top, eV": 0.16}]}, "run_times": ["r²SCAN relaxation of the perfect supercell, in our DFT code (128 atoms): 149 s on 16 vCPUs (AMD EPYC).", "r²SCAN single points at the full cutoff, on the fine mesh with a search for lower electronic states, and on the coarse mesh, in our DFT code, 2 runs (127 to 128 atoms): 1,585 to 1,845 s each on 16 vCPUs (AMD EPYC).", "single points in PBEsol, RPBE, optB86b-vdW, in our DFT code, 2 runs (127 to 128 atoms): 244 to 515 s each on 8 vCPUs (AMD EPYC, Intel Xeon).", "relaxations of a reference crystal or molecule in each functional, in our DFT code, 6 runs (1 to 8 atoms): 4 to 27 s each on 8 vCPUs (AMD EPYC, Intel Xeon).", "a search for forms and paths with the learned potential PET-OMat-S 1.0, which only proposes structures (127 atoms): 215 s on 8 vCPUs (Intel Xeon).", "a stretch of the search for the lowest path, which is many r²SCAN relaxations and elastic bands, in our DFT code, 2 runs (127 atoms): 280 to 738 s each on one H100.", "a search for forms and paths with the learned potential PET-MAD-S 1.6, which only proposes structures (127 atoms): 1,305 s on 8 vCPUs (AMD EPYC).", "r²SCAN single points at the full cutoff, on the fine mesh with a search for lower electronic states, and on the coarse mesh, in our DFT code, 5 runs (127 to 128 atoms): 41 to 50 s each on one H100.", "single points in PBEsol, RPBE, optB86b-vdW, in our DFT code, 2 runs (127 to 128 atoms): 11 to 27 s each on one H100.", "a search for single sites' forms with the learned potential PET-OMat-S 1.0, which only proposes structures, 2 runs (127 to 128 atoms): 54 to 519 s each on 4 vCPUs (AMD EPYC, Intel Xeon).", "r²SCAN relaxations of one site, in our DFT code, 2 runs (127 to 128 atoms): 511 to 580 s each on 8 vCPUs (AMD EPYC 9755, Intel Xeon)."]}